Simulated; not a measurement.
{"material": "amorphous SiO₂/largely crystalline HfO₂ with an oxide layer of 50% Dy and 50% Sm", "family": "dipole layers between amorphous silica and largely crystalline hafnia", "design": {"dopant": "Dy", "codopant": "Sm", "share": 50}, "added_cations_1e14_per_cm2": {"Dy": 3.63, "Sm": 3.63}, "method": "Learned potentials made this structure. NEP89 quenched the two films, and PET-MAD relaxed them, and then, with every mass set to 25 u, melted the middle of the stack at 5000 K, held it at 3200 K for 4.5 ps, cooled it to 1400 K in 9 ps and then to 100 K, and relaxed it. r²SCAN in our DFT code at 500 eV (PAW, Γ point, dipole correction) then relaxed it for up to 12 steps, towards 0.12 eV/Å. Atoms tagged 0 stayed where the potentials put them, and those tagged 2 moved as one body. The undoped stacks' and crystalline oxides' values were calculated beforehand in our DFT code, with the same PAW files. A threshold shift is the vacuum step of a blank, which is the same stack with a layer of HfO₂, less this stack's. The learned potential is poor for open 4f shells, so it melted Y in place of Dy, and only the DFT relaxation tells the two apart. There Dy is trivalent, with its 4f electrons held in the core, so their levels are left out of the gap. The learned potential is poor for open 4f shells, so it melted Y in place of Sm, and only the DFT relaxation tells the two apart. There Sm is trivalent, with its 4f electrons held in the core, so their levels are left out of the gap.", "check_against_measurements": "This method missed its check: for six elements, differences between mean shifts were 0.32 V off, where 0.25 was allowed and predicting no change gives 0.44. That supports a large change's direction, and not its size. The other quantities are unchecked. Measured with Dy alone, in other stacks: about −0.25 V from a 1 nm cap, of which an unknown share reached the interface (Van Elshocht et al., Journal of Vacuum Science and Technology B 27, 209, 2009). No measured shift was compared for Sm.", "limits": "There is no silicon channel, gate metal or fixed charge, and the layer was put at the interface by hand. The potentials have no explicit long-range electrostatics. PET-MAD's energies favour large dipoles more than r²SCAN's do, so it probably exaggerates differences between layers. The slab's free faces can set its gap. The melt's height is fixed by an assumed volume for each oxide, which the added thickness mostly repeats.", "note": "This is one small glass. Its step scatters from glass to glass by 0.6 to 1.2 V, depending on the layer, so only the mean of many is a prediction. A state's shares are as our DFT code divides it among the atoms, and another division would give other shares.", "caution": "Some of these results are doubtful; see the notes after them.", "zero_of_the_shifts": "The blank only adds HfO₂ to HfO₂, which should shift nothing, yet its vacuum step lies 0.26 ± 0.05 V from that of the stack with no layer, for an unknown cause. So the zero of these shifts is unsure by about that much, and those from the blank were mostly more negative than the measured ones.", "threshold_shift_of_all_cells_V": {"mean": -0.524, "standard_error": 0.077, "cells": 128, "mean_from_the_stack_with_no_layer": -0.259}, "r2SCAN": {"vacuum_step_hafnia_less_silica_eV": -0.744, "slab_gap_eV": 3.932, "highest_filled_state_shares": {"O": 0.94, "Si": 0.0, "Hf": 0.05, "Dy": 0.0, "Sm": 0.0}, "lowest_empty_state_shares": {"O": 0.52, "Si": 0.04, "Hf": 0.01, "Dy": 0.41, "Sm": 0.02}, "threshold_shift_V": -0.427, "largest_force_left_eV_per_angstrom": 0.461, "dopants": {"Dy": {"effective_coordination_number": 4.62, "oxygen_bond_angstrom": 2.218, "share_of_its_oxygens_on_Si": 0.53, "share_of_its_oxygens_on_Hf": 0.33}, "Sm": {"effective_coordination_number": 5.76, "oxygen_bond_angstrom": 2.34, "share_of_its_oxygens_on_Si": 0.38, "share_of_its_oxygens_on_Hf": 0.57}}, "Si_O_Si_bridges": 43, "oxygens_on_one_Si": 10, "O_O_bonds": 0}, "structure_from_the_learned_potentials": {"cell_angstrom": [10.5, 10.5, 29.0], "elements": "O O O O O Si Si O O O O O O O Si O O Si O O O Si Si Si Si O O Si O O O Si O Si O O O O O O O Si O O O Si O Si O O Si Si O O Si O Si O O Si Si O O O Si O Si O O Si O Si Hf Hf Hf Hf Hf O O O O Hf O O Hf O Hf Hf Hf O O O O Hf O Hf O O O O O O O O O O O O O O O Hf Hf O Hf O Hf O O O Hf O Hf O O O O Hf O Hf O Hf Hf Hf O O O O O O O O O Hf Dy O O Sm O O O Dy Dy O O Sm O Sm O O O Dy O Sm", "tags": "11101111001111100001111010001011000001101101100001000001001011000110000121212121212221212211122211122221221121121221221211112211111121221221221111111111111111111111", "positions_angstrom": [[2.458, 8.612, 13.695], [2.304, 9.299, 10.736], [2.233, 4.799, 10.013], [6.349, 4.383, 5.692], [6.92, 8.918, 9.277], [1.276, 7.645, 13.099], [2.851, 5.303, 11.437], [4.486, 5.685, 11.188], [3.03, 7.819, 6.044], [0.044, 4.913, 8.422], [10.154, 0.212, 9.948], [7.939, 2.534, 11.88], [5.934, 10.324, 11.235], [6.891, 4.839, 11.164], [2.481, 9.805, 14.828], [4.617, 9.996, 6.212], [5.6, 1.878, 5.698], [1.66, 4.864, 8.478], [2.139, 3.711, 7.446], [1.994, 6.518, 12.113], [6.24, 7.594, 11.428], [7.768, 3.479, 10.626], [2.496, 9.501, 9.12], [7.954, 4.515, 5.956], [5.98, 6.159, 10.688], [3.749, 8.804, 8.393], [10.024, 2.492, 7.378], [2.183, 3.877, 5.825], [6.983, 2.921, 9.341], [4.959, 3.397, 7.771], [1.245, 1.41, 11.689], [9.439, 8.101, 11.389], [3.728, 3.622, 5.395], [8.817, 10.15, 6.092], [9.662, 0.844, 5.36], [1.021, 2.878, 5.23], [1.15, 9.013, 8.39], [5.55, 1.767, 13.062], [6.285, 6.387, 9.129], [2.187, 6.271, 7.883], [8.262, 9.318, 11.632], [5.07, 1.106, 11.678], [5.723, 0.973, 8.171], [9.674, 8.177, 9.776], [2.626, 0.65, 9.316], [6.803, 7.678, 8.243], [1.872, 5.429, 5.417], [10.202, 9.527, 8.874], [5.679, 7.827, 7.074], [3.562, 0.675, 11.922], [5.149, 3.364, 6.143], [10.038, 2.383, 5.75], [9.385, 9.998, 7.593], [8.171, 4.303, 7.571], [5.798, 0.552, 6.588], [4.908, 2.21, 10.433], [9.48, 3.697, 8.319], [8.848, 3.365, 5.21], [8.88, 6.783, 12.105], [4.233, 8.568, 6.879], [6.812, 9.04, 10.894], [9.243, 3.525, 9.926], [7.244, 10.468, 6.209], [8.555, 5.945, 5.439], [9.135, 7.288, 6.159], [3.023, 4.097, 12.503], [5.544, 2.383, 8.922], [8.223, 7.359, 7.518], [0.26, 7.228, 6.336], [1.817, 6.752, 6.372], [8.934, 8.699, 5.357], [2.298, 0.465, 10.945], [0.989, 1.292, 23.354], [5.053, 4.812, 19.533], [3.584, 3.042, 22.269], [0.196, 8.164, 19.642], [8.832, 6.542, 22.246], [3.787, 3.067, 20.077], [2.467, 4.791, 21.974], [6.774, 4.847, 14.34], [7.712, 4.793, 21.961], [5.016, 1.457, 19.643], [4.954, 3.046, 23.743], [7.397, 10.036, 23.779], [6.249, 1.29, 23.365], [9.099, 10.166, 19.917], [3.585, 6.544, 22.266], [5.604, 4.653, 16.154], [8.83, 10.042, 22.245], [2.141, 3.04, 23.79], [1.257, 0.964, 17.89], [9.103, 4.706, 18.174], [0.347, 6.992, 14.286], [6.249, 4.792, 23.363], [10.199, 3.042, 23.721], [0.993, 4.79, 23.356], [3.41, 9.361, 16.08], [1.447, 2.872, 15.833], [1.026, 3.155, 19.326], [4.994, 1.298, 21.784], [4.994, 8.292, 21.782], [7.398, 6.542, 23.777], [2.14, 6.542, 23.783], [6.621, 8.441, 18.196], [7.713, 8.291, 21.958], [10.241, 1.295, 21.764], [3.105, 0.764, 14.49], [9.064, 2.949, 20.148], [10.242, 8.296, 21.766], [4.001, 8.349, 18.206], [4.443, 3.463, 14.984], [6.25, 8.29, 23.361], [8.055, 10.036, 18.078], [7.397, 3.043, 23.779], [0.993, 8.293, 23.354], [6.406, 6.454, 19.765], [3.582, 10.045, 22.266], [4.953, 10.045, 23.738], [3.908, 6.497, 20.171], [2.138, 10.043, 23.787], [2.575, 9.937, 18.372], [6.648, 4.93, 17.914], [7.699, 3.028, 18.349], [9.215, 8.187, 18.252], [10.2, 6.543, 23.72], [4.953, 6.544, 23.742], [6.712, 0.9, 18.737], [5.152, 8.024, 19.767], [1.047, 6.369, 19.549], [10.407, 4.774, 19.716], [6.281, 3.168, 19.764], [7.97, 6.494, 18.328], [8.83, 3.043, 22.246], [10.483, 1.306, 19.58], [2.466, 1.294, 21.971], [10.241, 4.79, 21.768], [1.27, 9.991, 19.963], [2.468, 8.296, 21.973], [4.992, 4.797, 21.783], [4.075, 10.085, 20.067], [10.197, 10.048, 23.72], [7.713, 1.292, 21.968], [9.047, 6.512, 20.124], [5.186, 8.443, 16.57], [10.291, 8.233, 16.234], [8.536, 6.726, 16.172], [1.252, 8.514, 17.87], [5.13, 1.322, 15.609], [5.348, 6.639, 15.89], [4.143, 4.492, 17.723], [3.964, 1.203, 17.846], [8.628, 6.006, 14.159], [1.928, 2.466, 13.722], [9.156, 1.565, 17.954], [6.191, 10.015, 15.966], [10.364, 1.265, 15.991], [6.616, 2.756, 16.592], [2.503, 2.959, 17.705], [9.016, 9.992, 16.36], [0.951, 9.942, 15.308], [10.299, 1.764, 13.849], [9.586, 1.02, 11.901], [0.232, 8.617, 12.249], [5.344, 3.915, 13.014]]}, "structure_after_r2SCAN": {"cell_angstrom": [10.5, 10.5, 29.0], "elements": "O O O O O Si Si O O O O O O O Si O O Si O O O Si Si Si Si O O Si O O O Si O Si O O O O O O O Si O O O Si O Si O O Si Si O O Si O Si O O Si Si O O O Si O Si O O Si O Si Hf Hf Hf Hf Hf O O O O Hf O O Hf O Hf Hf Hf O O O O Hf O Hf O O O O O O O O O O O O O O O Hf Hf O Hf O Hf O O O Hf O Hf O O O O Hf O Hf O Hf Hf Hf O O O O O O O O O Hf Dy O O Sm O O O Dy Dy O O Sm O Sm O O O Dy O Sm", "tags": "11101111001111100001111010001011000001101101100001000001001011000110000121212121212221212211122211122221221121121221221211112211111121221221221111111111111111111111", "positions_angstrom": [[2.551, 8.534, 13.421], [2.264, 9.48, 10.687], [2.264, 4.695, 9.964], [6.349, 4.383, 5.692], [6.922, 8.917, 9.259], [1.319, 7.584, 12.92], [2.896, 5.269, 11.347], [4.506, 5.644, 11.052], [3.03, 7.819, 6.044], [0.044, 4.913, 8.422], [10.196, 0.226, 9.914], [7.808, 2.608, 11.866], [5.731, 10.173, 11.14], [6.953, 4.884, 11.072], [2.599, 9.7, 14.572], [4.617, 9.996, 6.212], [5.6, 1.878, 5.698], [1.66, 4.864, 8.478], [2.139, 3.711, 7.446], [2.002, 6.51, 11.875], [6.223, 7.561, 11.402], [7.76, 3.51, 10.568], [2.496, 9.558, 9.072], [7.954, 4.515, 5.956], [5.987, 6.153, 10.627], [3.749, 8.804, 8.393], [10.024, 2.492, 7.378], [2.183, 3.877, 5.825], [7.01, 2.935, 9.277], [4.959, 3.397, 7.771], [1.175, 1.674, 11.437], [9.403, 8.108, 11.363], [3.728, 3.622, 5.395], [8.817, 10.15, 6.092], [9.662, 0.844, 5.36], [1.021, 2.878, 5.23], [1.15, 9.013, 8.39], [5.583, 1.494, 13.029], [6.286, 6.376, 9.075], [2.187, 6.271, 7.883], [8.214, 9.33, 11.595], [5.005, 1.008, 11.623], [5.723, 0.973, 8.171], [9.643, 8.199, 9.752], [2.615, 0.723, 9.147], [6.803, 7.678, 8.243], [1.872, 5.429, 5.417], [10.202, 9.527, 8.874], [5.679, 7.827, 7.074], [3.435, 0.893, 11.8], [5.149, 3.364, 6.143], [10.038, 2.383, 5.75], [9.385, 9.998, 7.593], [8.171, 4.303, 7.571], [5.798, 0.552, 6.588], [5.007, 2.207, 10.447], [9.48, 3.697, 8.319], [8.848, 3.365, 5.21], [8.857, 6.771, 12.044], [4.233, 8.568, 6.879], [6.772, 9.005, 10.873], [9.268, 3.432, 9.927], [7.244, 10.468, 6.209], [8.555, 5.945, 5.439], [9.135, 7.288, 6.159], [3.079, 4.121, 12.451], [5.563, 2.386, 8.906], [8.223, 7.359, 7.518], [0.26, 7.228, 6.336], [1.817, 6.752, 6.372], [8.934, 8.699, 5.357], [2.204, 0.659, 10.769], [1.039, 1.075, 23.121], [5.136, 4.616, 19.345], [3.634, 2.825, 22.036], [0.208, 7.998, 19.422], [8.882, 6.325, 22.013], [3.845, 2.862, 19.842], [2.518, 4.574, 21.741], [6.904, 4.654, 14.222], [7.762, 4.576, 21.728], [5.089, 1.243, 19.431], [5.005, 2.829, 23.51], [7.447, 9.819, 23.546], [6.299, 1.073, 23.132], [9.173, 9.926, 19.718], [3.635, 6.327, 22.034], [5.688, 4.455, 16.0], [8.88, 9.825, 22.012], [2.191, 2.822, 23.558], [1.304, 0.78, 17.709], [9.166, 4.489, 17.941], [0.478, 6.832, 14.102], [6.299, 4.575, 23.13], [10.249, 2.824, 23.488], [1.044, 4.572, 23.123], [3.812, 9.315, 15.59], [1.379, 2.914, 15.636], [1.044, 2.949, 19.153], [5.044, 1.081, 21.551], [5.044, 8.075, 21.55], [7.448, 6.325, 23.544], [2.19, 6.325, 23.55], [6.679, 8.157, 18.008], [7.764, 8.074, 21.726], [10.291, 1.078, 21.532], [2.995, 0.746, 14.298], [9.085, 2.715, 19.908], [10.292, 8.079, 21.533], [4.056, 8.21, 17.9], [4.484, 3.313, 14.846], [6.301, 8.072, 23.128], [8.038, 9.818, 17.697], [7.447, 2.826, 23.546], [1.043, 8.076, 23.121], [6.445, 6.252, 19.583], [3.632, 9.828, 22.033], [5.003, 9.828, 23.505], [3.939, 6.298, 19.92], [2.189, 9.825, 23.554], [2.611, 9.779, 18.245], [6.733, 4.711, 17.748], [7.765, 2.812, 18.171], [9.256, 8.0, 18.003], [10.25, 6.326, 23.488], [5.003, 6.326, 23.51], [6.779, 0.674, 18.563], [5.156, 7.814, 19.524], [1.059, 6.177, 19.276], [10.455, 4.581, 19.49], [6.333, 2.945, 19.559], [8.015, 6.302, 18.137], [8.88, 2.826, 22.013], [10.483, 1.068, 19.372], [2.516, 1.077, 21.738], [10.292, 4.573, 21.535], [1.327, 9.802, 19.799], [2.518, 8.078, 21.74], [5.042, 4.58, 21.55], [4.12, 9.857, 19.856], [10.247, 9.831, 23.487], [7.763, 1.074, 21.735], [9.085, 6.316, 19.894], [5.328, 8.235, 16.362], [10.406, 8.003, 16.047], [8.613, 6.532, 15.954], [1.333, 8.347, 17.689], [5.15, 1.082, 15.443], [5.46, 6.444, 15.682], [4.236, 4.381, 17.532], [4.013, 0.979, 17.654], [8.774, 5.751, 14.019], [1.962, 2.507, 13.576], [9.161, 1.3, 17.717], [6.477, 9.836, 16.028], [10.435, 1.074, 15.777], [6.672, 2.554, 16.4], [2.567, 2.837, 17.513], [9.121, 9.724, 16.049], [1.127, 9.691, 15.209], [10.328, 1.756, 13.638], [9.549, 1.155, 11.758], [0.227, 8.587, 12.179], [5.466, 3.737, 12.848]]}, "notes_on_the_results": {"known_limit": "Where our DFT code holds a lanthanide's 4f shell in the core, it uses pslibrary's PAW files with an added f projector. That projector was set by agreement with VASP, so a repeat in VASP isn't wholly independent. "}, "run_times": ["melt and quench of 2 cells with the learned potential PET-MAD, 64 runs (164 atoms): 3,714 to 6,602 s each on 4 vCPUs (AMD EPYC).", "r²SCAN relaxation in our DFT code, 128 runs (164 atoms): 125 to 1,239 s each on 16 vCPUs (AMD EPYC, Intel Xeon).", "HSE06 single point in our DFT code, 4 runs (164 atoms): 522 to 854 s each on 16 vCPUs (AMD EPYC, Intel Xeon)."]}